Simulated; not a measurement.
{"formula": "Mg4Ta2O9", "space_group": "P-3c1", "property": "point defect", "of": {"defect": "interstitial H"}, "method": {"name": "DD-RSH-CAM supercell at one k-point, with the atoms relaxed from where r²SCAN left them after a search in PBEsol, and corrected for its size, with r²SCAN's changes of energy in a larger supercell of 270 atoms", "program": "VASP 6.6.1, with our DFT code for the band gap and the permittivities, and pydefect 0.10.1 for the correction", "known_error": "Hydrogen's levels were 0.13 eV from measured ones on average in eight semiconductors, though in wide gaps it came out deep where a shallow state is also seen; those tests had no larger supercell and no relaxation in the hybrid."}, "notes": ["Charges from +1 to −1 were calculated, in a supercell of 120 atoms whose images lie 10.3 Å apart. There, at one mean-value k-point, away from Γ, VASP relaxed 17 defect structures with PBEsol, and then, with r²SCAN, the best at each charge that the defect held. A relaxation stops, often at its first step in the second functional, once it is predicted to gain under 4 meV more in the first or 8 meV in the second, and that gain is counted. One that runs out of steps may have up to 50 meV left. The size correction (after Kumagai and Oba) uses a static permittivity of 11.4 to 12.9 by axis.", "VASP then relaxed the perfect cell and three of the defect's structures in DD-RSH-CAM, on the same lattice. The perfect cell's atoms moved by up to 0.02 Å, which gained 0.41 eV, and the defect's structures were given the same moves beforehand. The valence-band top is the perfect cell's highest level, moved by r²SCAN's step from its k-point to the true top. The gap of 7.87 eV is DD-RSH-CAM's by our DFT code on r²SCAN's structure, plus the 0.18 eV by which relaxing widened it at the cell's k-point. These values leave out spin–orbit coupling, which narrows the ground state's gap by 0.06 eV. DD-RSH-CAM's share of exact exchange falls from 100% at short range to 28% at long range, which is the inverse of the crystal's electronic permittivity, and is half way between at 0.3 Å. Where a band edge is made of d levels whose shell isn't full, DD-RSH-CAM's gap can be far too wide: by 1 to 3 eV in the monoxides from MnO to NiO (Liu et al., 2020, J. Phys.: Condens. Matter 32, 015502). In our tests it is 0.7 eV too wide in TiO₂, whose shell is empty, and in LiCoO₂, whose cobalt has no moment, it is 6.5 eV where HSE06 gives 4.2.", "Only its likeliest places were calculated, so a lower one may have been missed. Only the nearest neighbours are listed, so longer bonds may be left out.", "The remaining notes are on the crystal's structure and ground state.", "In a wide-gap oxide of Ti, V, Nb, Ta, Mo or W, the gap in r²SCAN is typically 0 to 15% below the measured edge of absorption, by our tests."], "values": {"host_band_gap_eV": 7.87, "stable_charges": [1, -1], "transition_levels": [{"charges": "+1/-1", "above_valence_band_eV": 5.33, "below_conduction_band_eV": 2.54}]}, "structure": {"cell": {"a": 5.156, "c": 14.03}, "sites": [["Mg", "4d", "1/3", "2/3", 0.0162], ["Mg", "4d", "1/3", "2/3", 0.3094], ["Ta", "4c", 0, 0, 0.1426], ["O", "6f", 0.2885, 0, 0.25], ["O", "12g", 0.0287, 0.3467, 0.9153]], "relaxed_in": "r²SCAN", "starting_structure": "a measured one from the Crystallography Open Database"}, "ground_state": {"method": "r²SCAN", "program": "our DFT code", "energy_above_hull_meV_per_atom": 0, "magnetic_order": "none"}, "notes_on_the_results": {"notes": ["With r²SCAN, VASP also relaxed the states that are stable or nearly so in a larger supercell, of 270 atoms whose images lie 15.5 Å apart, and corrected them likewise. That changed their energies by −0.01 eV at +1, 0.00 eV at 0 and −0.01 eV at −1. DD-RSH-CAM wasn't run in that cell, and its energies at those charges are given the same changes.", "As the Fermi level rises through the gap, the defect's charge goes from +1 to −1. (+1/−1) lies 5.33 eV above the valence-band top and 2.54 eV below the conduction-band bottom. It takes more than one electron at once (negative U), and there the charge 0 lies 0.86 eV higher.", "Counting from the valence-band top, the study from r²SCAN's energies, in HSE06's gap of 6.0 eV, has (+1/−1) at 3.99 eV. That puts (+1/−1) 1.96 eV below HSE06's conduction-band bottom.", "At a charge of +1, it has 1 O at 0.97 Å. At a charge of −1, it has 2 Ta at 1.84 Å and 6 O at 2.21 Å.", "The defect's own relaxation in DD-RSH-CAM gained 0.05 eV at +1, 0.12 eV at 0 and 0.01 eV at −1.", "From H₂ gas at 1000 K and 1 bar, whatever else that would form, H⁺ costs −3.43 eV with the Fermi level at the valence-band top."]}, "run_times": {"this_property": ["Our DFT code, r²SCAN DFPT permittivity and Born charges with their ground state (30 atoms, 36 k-points, further k-points of its own for the field's response): 14 s on 16 vCPUs (AMD EPYC).", "Our DFT code, RPA@r²SCAN dielectric matrix at one q-point with its ground state (30 atoms, 4 k-points, 1,347 empty bands, 150 eV screening cutoff): 45 s on 16 vCPUs (AMD EPYC).", "Our DFT code, DD-RSH-CAM single point (30 atoms, 36 k-points): 60 s on 16 vCPUs (AMD EPYC).", "Our DFT code, DD-RSH-CAM's screened stand-in single point with band energies (30 atoms, 36 k-points, bands at 3 k-points): 2.3 min on 16 vCPUs (Intel Xeon).", "Our DFT code, HSE06 single point with band energies (30 atoms, 36 k-points, bands at 3 k-points): 1.7 min on 16 vCPUs (AMD EPYC).", "Our DFT code, r²SCAN single point with band energies (30 atoms, 72 k-points, bands at 4 k-points): 19 s on 4 vCPUs (Intel Xeon 6975P-C).", "Our DFT code, r²SCAN DFPT Γ-point phonons, permittivity and Born charges with their ground state (30 atoms, 36 k-points, further k-points of its own for the field's response): 61 s on 16 vCPUs (AMD EPYC).", "pydefect, finite-size charge corrections, 21 runs: 2 to 4 s each on 4 vCPUs (AMD EPYC), summing to 62 s.", "Its runs, timed or not, include those on the perfect crystal, and the semilocal search for the defect's structures."]}}